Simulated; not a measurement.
{"formula": "Zr4TaZn3", "space_group": "P4/mmm", "property": "Bader charges", "method": {"name": "r²SCAN, with Bader's analysis of the density", "program": "our DFT code", "known_error": "In our tests on over 100 crystals, our DFT code's and VASP's mean charges of an element differed by 0.01 e in the median, and by about 0.3 e at most, in perchlorates, where our DFT code's match a calculation with all the electrons."}, "notes": ["Sites are numbered by element in the order of the structure's list, and are given only where an element's atoms differ by 0.05 e or more.", "A Bader charge is not an oxidation state: in a salt it's usually smaller, and in an alloy it also counts how the atoms share the space.", "Our own script averages the atoms' charges, and gives any maximum of the density on a bond between two like atoms of a non-metal or metalloid to those atoms.", "Electrons between the atoms, as in an electride, count as an atom's unless the density has a maximum there.", "The values leave out spin–orbit coupling.", "The remaining notes are on the crystal's structure and ground state.", "The magnetic orders were compared without spin–orbit coupling, which is strong on Ta, and can change which is lowest."], "caution": "The crystal's structure or ground state is in some doubt; see the notes after the results.", "structure": {"cell": {"a": 3.336, "c": 13.679}, "sites": [["Zr", "2g", 0, 0, 0.1324], ["Zr", "2g", 0, 0, 0.378], ["Ta", "1c", 0.5, 0.5, 0], ["Zn", "1d", 0.5, 0.5, 0.5], ["Zn", "2h", 0.5, 0.5, 0.2568]], "relaxed_in": "r²SCAN", "starting_structure": "a calculated one from the Alexandria database"}, "values": {"mean_charges_e": {"Zr": 1.06, "Ta": -0.99, "Zn": -1.08}, "charges_of_unlike_sites_e": {"Zr1": 1.03, "Zr2": 1.09}, "mean_basin_volumes_Å3": {"Zr": 16.8, "Ta": 24.8, "Zn": 20.1}}, "ground_state": {"method": "r²SCAN", "program": "our DFT code", "energy_above_hull_meV_per_atom": 51, "magnetic_order": "antiferromagnetic"}, "notes_on_the_results": {"notes": ["The remaining notes are on the crystal's structure and ground state.", "Only some starts reach its moments, and DFT often gives such a metal moments that the real one lacks, so this one's may not be real."]}, "run_times": {"this_property": ["Our DFT code, r²SCAN single point with Bader charges (16 atoms, 512 k-points, spin-polarised): 32 s on 16 vCPUs (AMD EPYC)."]}}